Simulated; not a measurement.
{"series": "A metal's adatom takes a ligand from the terrace and desorbs (the metal and its face: Pt on Pt(111); the element that it takes: F; its other ligands, which are O atoms: 0; the atoms of that element on the cell's terrace: 1)", "what_changes": "the atoms of that element that it already has", "about": "These values are gathered from the members' own records, and the series may have further members that aren't given here. A pair of members is compared in the methods that have both. The methods disagree on it if two put it in opposite orders, each by more than any stated margin, and it's otherwise too close to tell if one is within that margin. Signs are counted likewise. A percentage is null where the mean size is within the margin. Agreement between methods doesn't show that they're right.", "quantities": [{"quantity": "the barrier to the ligand's uptake, from the lowest earlier minimum, in eV", "methods_and_checks": ["Plane-wave PAW DFT on slabs in the DFT code, with no zero-point terms. A learned potential proposed the structures, r²SCAN+rVV10 converged them, and any other method is a single point on those. This sort of step hasn't been checked against measurements. In a related check of 14 measured bonds of H, O, Cl and I atoms to metals, r²SCAN+rVV10 overbound by a mean 12% (28% in the four with a halogen), where RPBE erred by 5%. RPBE has no dispersion term, so can put a state that dispersion binds, as it does a large adsorbed molecule, far too high. The methods' agreement is therefore also counted without it. Each member's path starts from just one arrangement. So a difference of several tenths of an eV, or as much as a barrier itself, may only reflect the side from which the ligand comes, or a missed path."], "members": [{"member": "0", "note": "Its own record lists a doubt. Its saddle is very loose, or another motion's. The barrier's saddle is that of the approach across the terrace, with the new bond's atoms still 3.4 Å apart.", "r²SCAN+rVV10": 0.22, "rev-vdW-DF2": 0.24, "RPBE": 0.35}, {"member": "1", "note": "Its own record lists a doubt. Its path ends 0.40 eV above the lowest adsorbed product found.", "r²SCAN+rVV10": 0.28, "RPBE": 0.19}, {"member": "2", "note": "Its own record lists a doubt. ", "r²SCAN+rVV10": 0.68, "rev-vdW-DF2": 0.61, "RPBE": 0.65}, {"member": "3", "note": "Its own record lists a doubt. ", "r²SCAN+rVV10": 0.61, "rev-vdW-DF2": 0.62, "RPBE": 0.7}, {"member": "4", "note": "Its own record lists a doubt. It counts from a form of the surface 0.24 eV below the prepared one. The barrier counts from before a move of 1.3 Å to the path's start, whose own saddle wasn't located. ", "r²SCAN+rVV10": 1.09, "rev-vdW-DF2": 0.94, "RPBE": 0.94}, {"member": "5", "note": "Another ligand's bond also changes on the way, so the path isn't that of this uptake alone. In its adsorbed product the adatom has lifted clear of the terrace, so that product isn't like one in which it stays."}]}, {"quantity": "the reaction energy of the ligand's uptake, to the lowest adsorbed product found, in eV", "methods_and_checks": ["Plane-wave PAW DFT on slabs in the DFT code, with no zero-point terms. A learned potential proposed the structures, r²SCAN+rVV10 converged them, and any other method is a single point on those. This sort of step hasn't been checked against measurements. In a related check of 14 measured bonds of H, O, Cl and I atoms to metals, r²SCAN+rVV10 overbound by a mean 12% (28% in the four with a halogen), where RPBE erred by 5%. RPBE has no dispersion term, so can put a state that dispersion binds, as it does a large adsorbed molecule, far too high. The methods' agreement is therefore also counted without it."], "members": [{"member": "0", "note": "Its own record lists a doubt.", "r²SCAN+rVV10": -0.89, "rev-vdW-DF2": -0.97, "RPBE": -1.09}, {"member": "1", "note": "Its own record lists a doubt. r²SCAN+rVV10 chose that product, and in RPBE the path's end is lower.", "r²SCAN+rVV10": -0.13, "rev-vdW-DF2": 0.01}, {"member": "2", "note": "Its own record lists a doubt.", "r²SCAN+rVV10": -0.3, "rev-vdW-DF2": -0.38, "RPBE": -0.51}, {"member": "3", "note": "Its own record lists a doubt.", "r²SCAN+rVV10": -0.11, "rev-vdW-DF2": -0.06, "RPBE": -0.01}, {"member": "4", "note": "Its own record lists a doubt. It counts from a form of the surface 0.24 eV below the prepared one.", "r²SCAN+rVV10": 0.48, "rev-vdW-DF2": 0.42, "RPBE": 0.35}, {"member": "5", "note": "Its own record lists a doubt. In its adsorbed product the adatom has lifted clear of the terrace, so that product isn't like one in which it stays.", "r²SCAN+rVV10": 0.19, "rev-vdW-DF2": 0.11, "RPBE": -0.21}]}, {"quantity": "the desorption energy of the lowest adsorbed product found, in eV", "methods_and_checks": ["Plane-wave PAW DFT on slabs in the DFT code, with no zero-point terms. A learned potential proposed the structures, r²SCAN+rVV10 converged them, and any other method is a single point on those. This sort of step hasn't been checked against measurements. In a related check of 14 measured bonds of H, O, Cl and I atoms to metals, r²SCAN+rVV10 overbound by a mean 12% (28% in the four with a halogen), where RPBE erred by 5%. RPBE has no dispersion term, so can put a state that dispersion binds, as it does a large adsorbed molecule, far too high. The methods' agreement is therefore also counted without it."], "members": [{"member": "0", "note": "Its own record lists a doubt.", "r²SCAN+rVV10": 4.94, "rev-vdW-DF2": 4.67, "RPBE": 3.81}, {"member": "1", "note": "Its own record lists a doubt. r²SCAN+rVV10 chose that product, and in RPBE the path's end is lower.", "r²SCAN+rVV10": 3.02, "rev-vdW-DF2": 2.65, "RPBE": 1.48}, {"member": "2", "note": "Its own record lists a doubt.", "r²SCAN+rVV10": 3.87, "rev-vdW-DF2": 3.4, "RPBE": 2.22}, {"member": "3", "note": "Its own record lists a doubt.", "r²SCAN+rVV10": 3.23, "rev-vdW-DF2": 2.62, "RPBE": 1.31}, {"member": "4", "note": "Its own record lists a doubt.", "r²SCAN+rVV10": 4.09, "rev-vdW-DF2": 3.43, "RPBE": 2.06}, {"member": "5", "note": "Its own record lists a doubt. In its adsorbed product the adatom has lifted clear of the terrace, so that product isn't like one in which it stays.", "r²SCAN+rVV10": 3.84, "rev-vdW-DF2": 3.08, "RPBE": 1.99}], "agreement": {"margin": 0.03, "all methods but RPBE": {"on_each_member's_sign": {"agree": 6, "disagree": 0}, "on_each_pair's_order": {"agree": 12, "disagree": 0, "too_close_to_tell": 3}}, "all methods": {"on_each_member's_sign": {"agree": 6, "disagree": 0}, "on_each_pair's_order": {"agree": 12, "disagree": 2, "too_close_to_tell": 1}}, "rev-vdW-DF2 against r²SCAN+rVV10": {"on_each_member's_sign": {"agree": 6, "disagree": 0}, "on_each_pair's_order": {"agree": 12, "disagree": 0, "too_close_to_tell": 3}, "mean_difference": -0.523, "mean_absolute_difference_as_percent_of_the_mean_size": 13.7, "mean_absolute_difference_in_changes_between_members_as_percent_of_their_mean_size": 28.3}, "RPBE against r²SCAN+rVV10": {"on_each_member's_sign": {"agree": 6, "disagree": 0}, "on_each_pair's_order": {"agree": 12, "disagree": 2, "too_close_to_tell": 1}, "mean_difference": -1.69, "mean_absolute_difference_as_percent_of_the_mean_size": 44.0, "mean_absolute_difference_in_changes_between_members_as_percent_of_their_mean_size": 47.8}}}, {"quantity": "the reaction energy, to the product in the gas, in eV", "methods_and_checks": ["Plane-wave PAW DFT on slabs in the DFT code, with no zero-point terms. A learned potential proposed the structures, r²SCAN+rVV10 converged them, and any other method is a single point on those. This sort of step hasn't been checked against measurements. In a related check of 14 measured bonds of H, O, Cl and I atoms to metals, r²SCAN+rVV10 overbound by a mean 12% (28% in the four with a halogen), where RPBE erred by 5%. RPBE has no dispersion term, so can put a state that dispersion binds, as it does a large adsorbed molecule, far too high. The methods' agreement is therefore also counted without it."], "members": [{"member": "0", "note": "Its own record lists a doubt.", "r²SCAN+rVV10": 4.05, "rev-vdW-DF2": 3.7, "RPBE": 2.72}, {"member": "1", "note": "Its own record lists a doubt.", "r²SCAN+rVV10": 2.89, "rev-vdW-DF2": 2.66, "RPBE": 1.71}, {"member": "2", "note": "Its own record lists a doubt.", "r²SCAN+rVV10": 3.57, "rev-vdW-DF2": 3.02, "RPBE": 1.7}, {"member": "3", "note": "Its own record lists a doubt.", "r²SCAN+rVV10": 3.12, "rev-vdW-DF2": 2.56, "RPBE": 1.31}, {"member": "4", "note": "Its own record lists a doubt. It counts from a form of the surface 0.24 eV below the prepared one.", "r²SCAN+rVV10": 4.57, "rev-vdW-DF2": 3.85, "RPBE": 2.41}, {"member": "5", "note": "Its own record lists a doubt. In its adsorbed product the adatom has lifted clear of the terrace, so that product isn't like one in which it stays.", "r²SCAN+rVV10": 4.03, "rev-vdW-DF2": 3.2, "RPBE": 1.78}], "agreement": {"margin": 0.03, "all methods but RPBE": {"on_each_member's_sign": {"agree": 6, "disagree": 0}, "on_each_pair's_order": {"agree": 13, "disagree": 1, "too_close_to_tell": 1}}, "all methods": {"on_each_member's_sign": {"agree": 6, "disagree": 0}, "on_each_pair's_order": {"agree": 11, "disagree": 2, "too_close_to_tell": 2}}, "rev-vdW-DF2 against r²SCAN+rVV10": {"on_each_member's_sign": {"agree": 6, "disagree": 0}, "on_each_pair's_order": {"agree": 13, "disagree": 1, "too_close_to_tell": 1}, "mean_difference": -0.54, "mean_absolute_difference_as_percent_of_the_mean_size": 14.6, "mean_absolute_difference_in_changes_between_members_as_percent_of_their_mean_size": 35.4}, "RPBE against r²SCAN+rVV10": {"on_each_member's_sign": {"agree": 6, "disagree": 0}, "on_each_pair's_order": {"agree": 11, "disagree": 2, "too_close_to_tell": 2}, "mean_difference": -1.77, "mean_absolute_difference_as_percent_of_the_mean_size": 47.7, "mean_absolute_difference_in_changes_between_members_as_percent_of_their_mean_size": 67.8}}}]}